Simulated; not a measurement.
{"formula": "Ba2Au2Zn3", "space_group": "C2/m", "property": "relaxed structure and formation energy", "method": {"name": "r²SCAN", "program": "our DFT code", "known_error": "On alloys and other crystals with few anions or none in our tests, it missed measured formation enthalpies by 0.05 eV per atom and volumes by 1.5% on average. Its competing phases and elements may have used any of our builds. Put on one zero, their energies agreed within 0.13 meV per atom in nine of ten, but about one magnetic run in fifty ended in another state."}, "notes": ["A learned potential took the relaxation's first steps, and DFT finished it. No distortion of lower symmetry was looked for, except any that an order of spins or orbitals brings, so the crystal may be unstable against one.", "The values with spin–orbit coupling rest on a further run, with no atom moved. All the others leave it out. In our tests on six compounds, our DFT code and VASP differed by 0.01 eV per atom on average in the coupling's effect on the formation energy.", "The hull is built from a list of measured and predicted phases of these elements, in the same method. Most of those were relaxed by a learned potential and then loosely by DFT, which in a few left the potential's cell as it was.", "In our tests the cohesive energies of 22 transition metals missed by 0.4 eV per atom on average, and a compound carries its elements' errors in proportion.", "The states at the Fermi level are averaged over about 0.1 eV.", "A label such as Zn1 counts that element's sites, in the structure's order.", "The formation energy is relative to bcc Ba, fcc Au and hcp Zn.", "Our list of phases has no other structure of this formula, so none was compared."], "structure": {"cell": {"a": 11.984, "b": 4.246, "c": 7.914, "beta": 119.85}, "sites": [["Ba", "4i", 0.3702, 0, 0.2443], ["Au", "4i", 0.3631, 0, 0.7936], ["Zn", "2a", 0, 0, 0], ["Zn", "4i", 0.1565, 0, 0.4259]], "relaxed_in": "r²SCAN", "before_relaxation": {"source": "a calculated one from the Alexandria database", "space_group": "C2/m", "cell": {"a": 11.919, "b": 4.333, "c": 7.99, "beta": 118.68}, "sites": [["Ba", "4i", 0.3679, 0, 0.2427], ["Au", "4i", 0.3631, 0, 0.7926], ["Zn", "2a", 0, 0, 0], ["Zn", "4i", 0.1527, 0, 0.4273]]}}, "values": {"formation_energy_eV_per_atom": -0.448, "energy_above_hull_meV_per_atom": 84, "cohesive_energy_eV_per_atom": 2.64, "band_gap_eV": 0.0, "states_at_fermi_level_per_eV_per_atom": 0.63, "unenhanced_sommerfeld_coefficient_mJ_per_K2_per_mol_of_atoms": 1.48, "density_g_per_cm3": 8.22, "volume_Å3_per_atom": 24.95, "magnetic_order": "none", "formation_energy_with_spin_orbit_eV_per_atom": -0.458, "band_gap_with_spin_orbit_eV": 0.0, "states_at_fermi_level_with_spin_orbit_per_eV_per_atom": 0.63, "dimensions_of_bonding": 3, "is_polar": false, "nearest_neighbours_Å": {"Au–Zn": 2.68, "Ba–Au": 3.35}, "neighbours": {"Ba": "4 Au (1 at 3.35, 2 at 3.40 and 1 at 3.53 Å), 8 Zn at 3.50 to 3.86 Å and 5 Ba (1 at 3.68, 2 at 4.08 and 2 at 4.25 Å)", "Au": "5 Zn (4 at 2.68 and 1 at 2.73 Å), 1 Au at 3.28 Å and 4 Ba (1 at 3.35, 2 at 3.40 and 1 at 3.53 Å)", "Zn1": "4 Au at 2.68 Å, 2 Zn at 2.93 Å and 6 Ba (4 at 3.70 and 2 at 3.86 Å)", "Zn2": "3 Au (2 at 2.68 and 1 at 2.73 Å), 3 Zn (2 at 2.88 and 1 at 2.93 Å) and 5 Ba (2 at 3.50, 1 at 3.51 and 2 at 3.67 Å)"}, "lowest_mixture_of_other_formulas": [{"formula": "Ba3Au4Zn2", "space_group": "C2/m", "share_of_atoms": 0.551, "formation_energy_eV_per_atom": -0.676, "structure_is_from": "Alexandria"}, {"formula": "BaZn5", "space_group": "Cmcm", "share_of_atoms": 0.367, "formation_energy_eV_per_atom": -0.26, "structure_is_from": "the Materials Project"}, {"formula": "BaAu", "space_group": "Pnma", "share_of_atoms": 0.082, "formation_energy_eV_per_atom": -0.789, "structure_is_from": "the Materials Project"}], "energy_above_that_mixture_meV_per_atom": 84}, "notes_on_the_results": {"notes": ["No lower state came from starting with parallel or opposed spins."]}, "run_times": {"relaxation_and_ground_state": ["The learned potential PET-MAD, first guess at the structure, which DFT may not use (7 atoms): 11 s on 4 vCPUs (AMD EPYC).", "Our DFT code, r²SCAN single point, 9 runs (7 atoms): from 15 s (60 k-points, spin-polarised) to 43 s (200 k-points, spin-polarised, light settings) on 4 vCPUs (Intel Xeon), summing to 3.7 min.", "Our DFT code, r²SCAN single point, 5 runs: from 8 s to 40 s (both of those: 14 atoms, 120 k-points, spin-polarised, light settings) on 16 vCPUs, summing to 99 s.", "Our DFT code, r²SCAN relaxation (7 atoms, 240 k-points, 6 steps): 13 s on 16 vCPUs (Intel Xeon).", "Our DFT code, r²SCAN single point with band energies (7 atoms, 240 k-points, bands at 377 k-points): 16 s on 16 vCPUs (AMD EPYC).", "Our DFT code, r²SCAN single point with density of states (7 atoms, 108 k-points, 864-point k-mesh for the density of states): 12 s on 16 vCPUs (AMD EPYC).", "Our DFT code, r²SCAN+SOC single point with density of states (7 atoms, 108 k-points, 864-point k-mesh for the density of states): 29 s on 16 vCPUs (AMD EPYC).", "Together these used 61 vCPU-minutes."]}}